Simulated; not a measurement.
{"formula": "Li2VF6", "space_group": "P4_2/mnm", "property": "band gap and magnetic moments under pressure", "method": {"name": "r²SCAN+U (U = 1 eV on V), from cells of slightly less and more volume with the shape and atoms relaxed, at 0 K", "program": "dft", "known_error": "In our tests of r²SCAN on nine mostly stiff crystals without moments, the gap's dE/d ln V was on average 1.0 eV from the measured one and its dE/dP 7 meV per GPa, though a soft crystal's error per GPa can be many times that, and those tests say nothing of a magnet's slopes."}, "notes": ["The remaining notes are on the crystal's structure and ground state.", "In our tests on five chlorides and bromides, the gap in r²SCAN with a U was up to 1.5 eV too narrow. We have tested no fluoride, whose gap may be several eV too narrow.", "r²SCAN+U can choose the wrong magnetic order, or give one to a crystal that really has none.", "A U can give moments to a compound with one d electron that really has none, as it does the metal SrVO₃, and VO₂, whose ions really pair."], "caution": "Some of these results are doubtful; see the notes after them.", "values": {"gap_slope_with_pressure_meV_per_GPa": -6.4, "gap_slope_with_log_volume_eV": 0.37, "least_direct_gap_slope_with_log_volume_eV": 0.29, "log_moment_slope_with_log_volume": 0.06, "hydrostatic_bulk_modulus_GPa": 57.3}, "structure": {"cell": {"a": 4.566, "c": 8.921}, "sites": [["Li", "4e", 0, 0, 0.3321], ["V", "2a", 0, 0, 0], ["F", "4f", 0.2809, 0.2809, 0], ["F", "8j", 0.305, 0.305, 0.3453]], "relaxed_in": "r²SCAN+U (U = 1 eV on V)", "starting_structure": "a calculated one from the Materials Project"}, "ground_state": {"method": "r²SCAN+U", "program": "dft", "energy_above_hull_meV_per_atom": 0, "band_gap_eV": 1.47, "magnetic_order": "ferromagnetic", "kind_of_order_is_decided_in_this_method": false}, "notes_on_the_results": {"notes": ["With 2% less and more volume (steps of 0.02 in ln V), and the shape and atoms relaxed, in the same magnetic order, the pressure changes by +1.22 and −1.08 GPa, which is a bulk modulus of 57.3 GPa. Each 1% of volume changes a by 0.32% and c by 0.35%.", "The r²SCAN+U gap changes by −7 meV when squeezed and by +7 meV when stretched, so dE/d ln V is 0.37 eV and dE/dP is −6.4 meV per GPa.", "The least direct gap changes by −6 meV when squeezed and by +6 meV when stretched, so its dE/d ln V is 0.29 eV and its dE/dP is −5.1 meV per GPa.", "The integral of the spin density's size, which is 0.13 μB per atom, changes by −0.12% when squeezed and by +0.11% when stretched, so d ln m/d ln V is 0.06. The net moment doesn't change.", "A slope of under 1 eV in the volume is within the method's error, so even its sign is unsure.", "The remaining notes are on the crystal's structure and ground state.", "The magnetic order is undecided, since the lowest states are too close to rank with confidence."]}, "run_times": {"this_property": ["r²SCAN+U relaxation in a fixed cell, 5 runs (18 atoms, 192 k-points, spin-polarised): from 10 s (1 step) to 24 s (5 steps) on 16 vCPUs (AMD EPYC), summing to 81 s.", "r²SCAN+U single point with band energies, 3 runs (18 atoms, 192 k-points, bands at 30 k-points, spin-polarised): 12 to 14 s each on 16 vCPUs (AMD EPYC), summing to 39 s.", "Together these used 32 vCPU-minutes."]}}